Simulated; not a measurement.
{"formula": "LaAg4Sn", "space_group": "F-43m", "property": "relaxed structure and formation energy", "method": {"name": "r²SCAN", "program": "dft", "known_error": "On alloys and other crystals with few anions or none in our tests, it missed measured formation enthalpies by 0.05 eV per atom and volumes by 1.5% on average. Its competing phases and elements may have used any of our builds. Put on one zero, their energies agreed within 0.13 meV per atom in nine of ten, but about one magnetic run in fifty ended in another state."}, "notes": ["A learned potential took the relaxation's first steps, and DFT finished it. No distortion of lower symmetry was looked for, except any that an order of spins or orbitals brings, so the crystal may be unstable against one.", "The values with spin–orbit coupling rest on a further run, with no atom moved. All the others leave it out.", "The hull is built from a list of measured and predicted phases of these elements, in the same method. Most of those were relaxed by a learned potential and then loosely by DFT, which in a few left the potential's cell as it was.", "In our tests the cohesive energies of 22 transition metals missed by 0.4 eV per atom on average, and a compound carries its elements' errors in proportion.", "The states at the Fermi level are averaged over about 0.1 eV.", "The formation energy is relative to double hcp La, fcc Ag and grey Sn.", "Our list of phases has no other structure of this formula, so none was compared.", "r²SCAN puts grey tin, the reference for Sn, about 0.1 eV per atom too far below white tin, the metal (against the real difference in Mehl et al., arXiv:2010.07168). So a metal's formation energy can be about 0.1 eV too high for each Sn atom, as our fit to measured intermetallics also finds, with a wide scatter. That changes its energy above the hull only where elemental Sn is a competing phase."], "caution": "Some of these results are doubtful; see the notes after them.", "structure": {"cell": {"a": 8.026}, "sites": [["La", "4a", 0, 0, 0], ["Ag", "16e", 0.6249, 0.6249, 0.6249], ["Sn", "4c", 0.25, 0.25, 0.25]], "relaxed_in": "r²SCAN", "before_relaxation": {"source": "a calculated one from the Alexandria database", "space_group": "F-43m", "cell": {"a": 8.089}, "sites": [["La", "4a", 0, 0, 0], ["Ag", "16e", 0.6249, 0.6249, 0.6249], ["Sn", "4c", 0.25, 0.25, 0.25]]}}, "values": {"formation_energy_eV_per_atom": -0.228, "energy_above_hull_meV_per_atom": 133, "cohesive_energy_eV_per_atom": 3.34, "band_gap_eV": 0.0, "states_at_fermi_level_per_eV_per_atom": 0.45, "unenhanced_sommerfeld_coefficient_mJ_per_K2_per_mol_of_atoms": 1.06, "density_g_per_cm3": 8.85, "volume_Å3_per_atom": 21.54, "magnetic_order": "none", "formation_energy_with_spin_orbit_eV_per_atom": -0.229, "band_gap_with_spin_orbit_eV": 0.0, "states_at_fermi_level_with_spin_orbit_per_eV_per_atom": 0.45, "dimensions_of_bonding": 3, "is_polar": false, "nearest_neighbours_Å": {"Ag–Ag": 2.84, "Ag–Sn": 3.33, "La–Ag": 3.33}, "neighbours": {"La": "12 Ag at 3.33 Å and 4 Sn at 3.48 Å", "Ag": "6 Ag at 2.84 Å, 3 Sn at 3.33 Å and 3 La at 3.33 Å [icosahedron]", "Sn": "12 Ag at 3.33 Å and 4 La at 3.48 Å"}, "lowest_mixture_of_other_formulas": [{"formula": "LaAgSn", "space_group": "P6_3mc", "share_of_atoms": 0.5, "formation_energy_eV_per_atom": -0.722, "structure_is_by_analogy": true}, {"formula": "Ag", "share_of_atoms": 0.5}], "energy_above_that_mixture_meV_per_atom": 133}, "notes_on_the_results": {"notes": ["In a separate calculation of its elastic constants at 0 K, a strain lowered the structure's energy, so it came out mechanically unstable. These values are for it undistorted.", "No lower state came from starting with parallel or opposed spins."]}, "run_times": {"relaxation_and_ground_state": ["The learned potential PET-MAD, first guess at the structure, which DFT may not use (6 atoms): 10 s on 4 vCPUs (Intel Xeon).", "r²SCAN single point, 8 runs: from 6 s (6 atoms, 6×6×6 k-mesh, light settings) to 21 s (12 atoms, 108 k-points, spin-polarised, light settings) on 4 vCPUs (AMD EPYC), summing to 88 s.", "r²SCAN relaxation (6 atoms, 7×7×7 k-mesh, 4 steps): 10 s on 4 vCPUs (AMD EPYC).", "r²SCAN single point with band energies (6 atoms, 7×7×7 k-mesh, bands at 72 k-points): 11 s on 4 vCPUs (AMD EPYC).", "r²SCAN single point with density of states (6 atoms, 5×5×5 k-mesh, 10×10×10 k-mesh for the density of states): 11 s on 4 vCPUs (AMD EPYC).", "r²SCAN+SOC single point with density of states (6 atoms, 5×5×5 k-mesh, 10×10×10 k-mesh for the density of states): 11 s on 16 vCPUs (AMD EPYC).", "Together these used 12 vCPU-minutes."]}}